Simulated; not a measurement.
{"material": "amorphous SiO₂/largely crystalline HfO₂ with an oxide layer of 75% Ag and 25% Be", "family": "dipole layers between amorphous silica and largely crystalline hafnia", "design": {"dopant": "Be", "codopant": "Ag", "share": 75}, "added_cations_1e14_per_cm2": {"Ag": 5.44, "Be": 1.81}, "method": "Learned potentials made this structure. NEP89 quenched the two films, and PET-MAD relaxed them, and then, with every mass set to 25 u, melted the middle of the stack at 5000 K, held it at 3200 K for 4.5 ps, cooled it to 1400 K in 9 ps and then to 100 K, and relaxed it. r²SCAN at 500 eV (PAW, Γ point, dipole correction) then relaxed it for up to 12 steps, towards 0.12 eV/Å. Atoms tagged 0 stayed where the potentials put them, and those tagged 2 moved as one body. The undoped stacks' and crystalline oxides' values were calculated beforehand in the DFT code, with the same PAW files. A threshold shift is the vacuum step of a blank, which is the same stack with a layer of HfO₂, less this stack's.", "check_against_measurements": "This method missed its check: for six elements, differences between mean shifts were 0.32 V off, where 0.25 was allowed and predicting no change gives 0.44. That supports a large change's direction, and not its size. The other quantities are unchecked. No measured shift was compared for Ag. No measured shift was compared for Be.", "limits": "There is no silicon channel, gate metal or fixed charge, and the layer was put at the interface by hand. The potentials have no explicit long-range electrostatics. PET-MAD's energies favour large dipoles more than r²SCAN's do, so it probably exaggerates differences between layers. The slab's free faces can set its gap. The melt's height is fixed by an assumed volume for each oxide, which the added thickness mostly repeats.", "note": "This is one small glass. Its step scatters from glass to glass by 0.6 to 1.2 V, depending on the layer, so only the mean of many is a prediction. A state's shares are as the DFT code divides it among the atoms, and another division would give other shares.", "zero_of_the_shifts": "The blank only adds HfO₂ to HfO₂, which should shift nothing, yet its vacuum step lies 0.26 ± 0.05 V from that of the stack with no layer, for an unknown cause. So the zero of these shifts is unsure by about that much, and those from the blank were mostly more negative than the measured ones.", "threshold_shift_of_all_cells_V": {"mean": -0.872, "standard_error": 0.078, "cells": 122, "mean_from_the_stack_with_no_layer": -0.612}, "r2SCAN": {"vacuum_step_hafnia_less_silica_eV": -0.976, "slab_gap_eV": 2.463, "highest_filled_state_shares": {"O": 0.45, "Si": 0.01, "Hf": 0.01, "Ag": 0.51, "Be": 0.01}, "lowest_empty_state_shares": {"O": 0.38, "Si": 0.02, "Hf": 0.04, "Ag": 0.56, "Be": 0.01}, "threshold_shift_V": -0.882, "largest_force_left_eV_per_angstrom": 0.072, "dopants": {"Ag": {"effective_coordination_number": 3.9, "oxygen_bond_angstrom": 2.41, "share_of_its_oxygens_on_Si": 0.52, "share_of_its_oxygens_on_Hf": 0.6}, "Be": {"effective_coordination_number": 2.97, "oxygen_bond_angstrom": 1.525, "share_of_its_oxygens_on_Si": 0.67, "share_of_its_oxygens_on_Hf": 0.33}}, "Si_O_Si_bridges": 42, "oxygens_on_one_Si": 13, "O_O_bonds": 0}, "structure_from_the_learned_potentials": {"cell_angstrom": [10.5, 10.5, 28.0], "elements": "O O Si O Si O O O O O Si Si O O O O O O O Si O O Si O O O O O Si O O O O Si O Si O Si O O Si O O O Si O O O Si O Si Si Si Si Si O O O O O O O O O Si Si Si Si O Si O Si Hf O O O Hf Hf O O O O O O Hf Hf O O O O O O O O O O O O O O O Hf Hf O O Hf Hf O O Hf Hf O O O Hf O O Hf Hf Hf O Hf O O O O O Hf O O Hf Hf O Hf O O O O Hf Hf O O Hf Hf Ag Be O Ag O O O Ag Ag Be Ag Ag O", "tags": "0001001101111000001110110011010100000101011001001011111111001111100000001122122121212221211112212222221121111222212211221121211222112111121211121111111111111", "positions_angstrom": [[3.497, 2.172, 6.206], [4.709, 10.22, 8.533], [0.591, 2.062, 8.568], [7.206, 2.342, 9.589], [2.102, 1.363, 6.216], [1.678, 7.81, 5.108], [0.937, 1.976, 10.157], [3.318, 5.648, 10.32], [9.574, 1.588, 8.224], [5.129, 0.932, 10.723], [6.869, 5.983, 9.614], [9.066, 5.614, 11.61], [5.482, 6.506, 10.134], [1.025, 2.388, 5.551], [9.637, 4.157, 6.299], [4.038, 8.484, 5.76], [7.383, 0.137, 8.175], [5.687, 0.768, 6.366], [4.397, 8.618, 10.647], [3.975, 7.139, 9.763], [9.94, 6.483, 10.488], [10.448, 8.305, 8.841], [5.601, 2.341, 9.927], [5.664, 9.244, 13.053], [1.365, 6.654, 7.489], [8.922, 6.267, 7.92], [7.715, 7.456, 9.529], [2.312, 7.739, 9.746], [2.509, 8.99, 5.866], [8.716, 0.469, 10.408], [2.26, 10.498, 5.341], [5.14, 3.633, 10.799], [4.19, 7.248, 8.137], [8.236, 1.189, 9.043], [9.948, 6.637, 5.573], [6.011, 10.142, 7.507], [7.526, 5.428, 5.879], [4.25, 10.164, 10.084], [5.747, 3.474, 6.281], [7.573, 8.179, 14.458], [4.978, 2.168, 6.82], [8.992, 6.579, 12.924], [7.688, 5.239, 10.82], [4.911, 2.234, 8.464], [9.001, 5.64, 6.428], [6.772, 0.203, 14.903], [5.216, 6.1, 6.241], [1.629, 1.094, 7.765], [1.57, 0.829, 11.177], [0.963, 3.523, 7.928], [9.012, 7.351, 14.355], [9.284, 7.224, 9.174], [4.286, 6.345, 18.101], [4.084, 4.73, 11.481], [7.092, 9.635, 13.774], [4.632, 5.836, 12.539], [8.748, 6.465, 15.699], [2.273, 1.417, 12.496], [6.573, 4.87, 8.334], [2.074, 9.091, 7.419], [9.511, 1.828, 12.668], [2.677, 0.022, 10.315], [0.343, 10.33, 11.648], [2.913, 3.903, 12.189], [9.301, 0.459, 11.918], [6.244, 4.941, 6.727], [4.938, 7.596, 6.769], [1.471, 7.997, 8.414], [6.199, 8.6, 7.041], [1.042, 6.544, 5.89], [1.518, 5.007, 5.606], [0.704, 3.779, 6.326], [9.893, 9.288, 18.575], [2.312, 2.911, 14.667], [6.433, 6.362, 21.077], [9.933, 3.839, 20.887], [6.54, 3.74, 18.718], [8.183, 5.247, 21.369], [8.179, 9.126, 22.822], [8.235, 5.049, 19.285], [6.433, 3.838, 20.885], [8.13, 10.186, 19.245], [2.933, 6.362, 21.078], [4.711, 2.849, 18.532], [4.682, 5.248, 21.369], [1.181, 10.5, 21.354], [8.186, 6.687, 22.889], [4.745, 9.969, 19.186], [9.932, 1.119, 21.069], [2.599, 9.51, 16.596], [7.646, 2.214, 18.267], [6.962, 5.083, 14.492], [1.1, 5.231, 19.227], [4.68, 9.127, 22.826], [4.683, 6.686, 22.892], [10.326, 8.252, 14.533], [6.43, 9.09, 20.873], [4.681, 3.873, 22.838], [9.933, 6.365, 21.067], [4.68, 1.431, 22.883], [9.933, 9.093, 20.871], [6.433, 7.837, 22.459], [4.393, 7.629, 13.298], [2.573, 8.163, 13.839], [2.933, 9.088, 20.872], [8.374, 4.147, 15.569], [9.877, 5.951, 18.439], [9.918, 4.529, 17.018], [5.68, 7.12, 17.714], [1.181, 5.247, 21.368], [9.933, 7.835, 22.454], [1.183, 3.874, 22.839], [1.182, 1.431, 22.885], [0.389, 7.752, 17.557], [2.933, 7.836, 22.46], [2.932, 1.114, 21.067], [8.054, 2.286, 15.595], [6.609, 6.468, 15.812], [9.932, 2.581, 22.467], [6.432, 2.58, 22.465], [1.728, 3.001, 17.446], [2.958, 9.374, 18.668], [8.181, 3.873, 22.841], [10.117, 3.828, 14.477], [2.931, 3.838, 20.884], [4.724, 5.316, 19.308], [4.947, 7.272, 15.086], [4.681, 10.498, 21.353], [1.178, 6.686, 22.889], [6.432, 1.114, 21.071], [7.816, 0.784, 16.831], [3.036, 3.847, 18.661], [8.182, 1.431, 22.887], [1.434, 7.932, 15.649], [1.169, 10.194, 19.202], [6.592, 9.683, 17.173], [3.516, 5.217, 17.22], [1.181, 9.126, 22.825], [1.173, 4.119, 15.791], [8.182, 0.001, 21.354], [9.585, 10.451, 17.009], [8.503, 7.688, 18.629], [6.693, 8.719, 18.827], [2.932, 2.58, 22.463], [1.324, 8.054, 11.901], [2.524, 2.816, 13.151], [3.222, 7.474, 18.488], [10.052, 2.671, 18.826], [9.91, 4.304, 11.91], [1.542, 6.019, 15.514], [6.863, 4.784, 17.009], [4.754, 9.918, 15.868], [1.238, 4.686, 10.442], [9.865, 3.241, 13.026], [4.091, 0.351, 13.23], [2.427, 1.025, 15.729], [8.321, 9.956, 12.757]]}, "structure_after_r2SCAN": {"cell_angstrom": [10.5, 10.5, 28.0], "elements": "O O Si O Si O O O O O Si Si O O O O O O O Si O O Si O O O O O Si O O O O Si O Si O Si O O Si O O O Si O O O Si O Si Si Si Si Si O O O O O O O O O Si Si Si Si O Si O Si Hf O O O Hf Hf O O O O O O Hf Hf O O O O O O O O O O O O O O O Hf Hf O O Hf Hf O O Hf Hf O O O Hf O O Hf Hf Hf O Hf O O O O O Hf O O Hf Hf O Hf O O O O Hf Hf O O Hf Hf Ag Be O Ag O O O Ag Ag Be Ag Ag O", "tags": "0001001101111000001110110011010100000101011001001011111111001111100000001122122121212221211112212222221121111222212211221121211222112111121211121111111111111", "positions_angstrom": [[3.497, 2.172, 6.206], [4.709, 10.22, 8.533], [0.591, 2.062, 8.568], [7.216, 2.33, 9.599], [2.102, 1.363, 6.216], [1.678, 7.81, 5.108], [0.968, 1.941, 10.139], [3.361, 5.608, 10.269], [9.574, 1.588, 8.224], [5.162, 0.878, 10.728], [6.887, 5.985, 9.615], [9.147, 5.464, 11.495], [5.509, 6.532, 10.136], [1.025, 2.388, 5.551], [9.637, 4.157, 6.299], [4.038, 8.484, 5.76], [7.383, 0.137, 8.175], [5.687, 0.768, 6.366], [4.395, 8.587, 10.668], [3.979, 7.114, 9.75], [9.995, 6.357, 10.378], [10.448, 8.305, 8.841], [5.613, 2.286, 9.918], [5.92, 9.063, 12.881], [1.365, 6.654, 7.489], [8.922, 6.267, 7.92], [7.75, 7.452, 9.557], [2.322, 7.703, 9.734], [2.509, 8.99, 5.866], [8.729, 0.416, 10.366], [2.26, 10.498, 5.341], [5.146, 3.569, 10.769], [4.19, 7.248, 8.137], [8.236, 1.189, 9.043], [9.948, 6.637, 5.573], [6.011, 10.142, 7.507], [7.526, 5.428, 5.879], [4.279, 10.125, 10.074], [5.747, 3.474, 6.281], [7.817, 7.971, 14.322], [4.978, 2.168, 6.82], [9.237, 6.415, 12.803], [7.703, 5.203, 10.791], [4.911, 2.234, 8.464], [9.001, 5.64, 6.428], [7.043, 0.03, 14.732], [5.216, 6.1, 6.241], [1.629, 1.094, 7.765], [1.634, 0.747, 11.078], [0.963, 3.523, 7.928], [9.262, 7.164, 14.234], [9.304, 7.207, 9.166], [4.628, 5.968, 17.798], [4.065, 4.633, 11.417], [7.325, 9.416, 13.63], [4.686, 5.651, 12.493], [8.99, 6.215, 15.528], [2.388, 1.261, 12.391], [6.573, 4.87, 8.334], [2.074, 9.091, 7.419], [9.7, 1.667, 12.578], [2.711, -0.019, 10.168], [0.444, 10.189, 11.472], [2.859, 3.797, 12.047], [9.436, 0.32, 11.813], [6.244, 4.941, 6.727], [4.938, 7.596, 6.769], [1.471, 7.997, 8.414], [6.199, 8.6, 7.041], [1.042, 6.544, 5.89], [1.518, 5.007, 5.606], [0.704, 3.779, 6.326], [10.252, 8.955, 18.335], [2.723, 2.692, 14.52], [6.802, 5.962, 20.8], [10.302, 3.439, 20.61], [6.888, 3.381, 18.442], [8.552, 4.846, 21.092], [8.548, 8.726, 22.546], [8.59, 4.673, 19.005], [6.802, 3.437, 20.608], [8.486, 9.831, 18.975], [3.302, 5.961, 20.801], [5.062, 2.478, 18.254], [5.051, 4.847, 21.092], [1.55, 10.099, 21.078], [8.555, 6.287, 22.612], [5.116, 9.572, 18.903], [10.301, 0.718, 20.792], [2.91, 9.247, 16.403], [7.989, 1.86, 18.015], [7.337, 4.736, 14.208], [1.482, 4.878, 18.959], [5.049, 8.726, 22.549], [5.052, 6.286, 22.615], [10.591, 8.039, 14.395], [6.799, 8.69, 20.596], [5.05, 3.473, 22.561], [10.302, 5.964, 20.79], [5.05, 1.031, 22.606], [10.302, 8.693, 20.594], [6.802, 7.436, 22.182], [4.606, 7.504, 13.114], [2.838, 8.11, 13.697], [3.302, 8.687, 20.595], [8.759, 3.843, 15.349], [10.234, 5.635, 18.243], [10.298, 4.28, 16.765], [6.032, 6.742, 17.45], [1.55, 4.847, 21.09], [10.302, 7.434, 22.177], [1.552, 3.473, 22.562], [1.551, 1.03, 22.608], [0.744, 7.417, 17.351], [3.302, 7.436, 22.183], [3.301, 0.714, 20.79], [8.614, 1.962, 15.381], [6.869, 6.095, 15.513], [10.302, 2.18, 22.19], [6.801, 2.179, 22.188], [2.052, 2.686, 17.198], [3.318, 8.984, 18.434], [8.55, 3.472, 22.564], [10.518, 3.668, 14.219], [3.3, 3.437, 20.607], [5.057, 4.955, 19.021], [5.242, 7.044, 14.856], [5.05, 10.098, 21.076], [1.547, 6.286, 22.612], [6.801, 0.714, 20.794], [8.208, 0.453, 16.575], [3.398, 3.48, 18.397], [8.551, 1.031, 22.61], [1.733, 7.711, 15.468], [1.538, 9.835, 18.946], [7.0, 9.316, 16.892], [3.886, 4.828, 16.904], [1.55, 8.725, 22.548], [1.557, 3.923, 15.565], [8.551, -0.4, 21.077], [9.969, 10.094, 16.75], [8.867, 7.34, 18.41], [7.059, 8.354, 18.544], [3.301, 2.18, 22.186], [1.364, 7.942, 11.908], [2.676, 2.644, 12.997], [3.547, 7.091, 18.15], [10.47, 2.318, 18.501], [9.943, 4.112, 11.685], [1.924, 5.821, 15.24], [7.182, 4.404, 16.722], [5.077, 9.648, 15.752], [1.287, 4.656, 10.24], [10.099, 3.088, 12.81], [4.277, 0.219, 13.238], [2.747, 0.796, 15.593], [8.564, 9.732, 12.638]]}, "run_times": ["melt and quench of 2 cells with the learned potential PET-MAD, 64 runs (157 atoms): 2,013 to 5,368 s each on 4 vCPUs (AMD EPYC, Intel Xeon).", "r²SCAN relaxation, 124 runs (157 atoms): 107 to 749 s each on 16 vCPUs (AMD EPYC, Intel Xeon).", "HSE06 single point, 4 runs (157 atoms): 592 to 692 s each on 16 vCPUs (AMD EPYC)."]}